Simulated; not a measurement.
{"formula": "MgMn3Pd6", "space_group": "P-1", "property": "orbital make-up of the electronic states", "method": {"name": "r²SCAN, with Löwdin's projections of the states", "program": "our DFT code", "known_error": "In our tests on 61 crystals, our DFT code and VASP agreed within 0.05 eV on a centre and 1 point on a share nine times in ten, but another choice of orbitals often changes a share by 10 to 60% of itself, and typically moves a centre by 0.1 eV, or by 0.3 for an early metal's d and 0.7 for a metal's p."}, "notes": ["Our DFT code projects the states on free atoms' orbitals, made orthogonal by Löwdin's method, and our own script averages over energy, so counts and shares are approximate.", "A shell's centre is the mean energy of the middle 80% of its filled states, over all its element's atoms, and its marks are the means around their 10% and 90% points. Its count includes its share of the bonds, so a formally empty shell has one too.", "Energies are from the Fermi level, and states are counted down to −12 eV. A shell may have gaps between its marks, so its centre is a mean and needn't be a level. Weight in a distant band can pull a mark far out, and the centre too.", "Densities of states are of both spins, and are converged to about 5%, except beside narrow peaks and in dips. Those at the Fermi level are averaged over about 0.1 eV, so beside a steep edge they take in its tail.", "The remaining notes are on the crystal's structure and ground state.", "r²SCAN can give a metal moments that are too large, or that the real one lacks, and can choose the wrong order."], "caution": "Some of these results are doubtful; see the notes after them.", "structure": {"cell": {"a": 4.642, "b": 7.378, "c": 9.685, "alpha": 68.6, "beta": 77, "gamma": 81.52}, "sites": [["Mg", "2i", 0.2219, 0.0556, 0.1051], ["Mn", "2i", 0.2442, 0.6422, 0.3043], ["Mn", "2i", 0.2489, 0.4677, 0.893], ["Mn", "2i", 0.2664, 0.2373, 0.5018], ["Pd", "2i", 0.2379, 0.9418, 0.3992], ["Pd", "2i", 0.2425, 0.3541, 0.1994], ["Pd", "2i", 0.2455, 0.5482, 0.5963], ["Pd", "2i", 0.2628, 0.8515, 0.6999], ["Pd", "2i", 0.266, 0.1593, 0.8022], ["Pd", "2i", 0.2675, 0.7486, 0.0069]], "relaxed_in": "r²SCAN", "starting_structure": "a calculated one from the Alexandria database"}, "values": {"filled_shells": {"Mn 3d": {"electrons_per_atom": 5.4, "centre_eV": -3.21, "lower_mark_eV": -4.8, "upper_mark_eV": -1.4}, "Pd 4d": {"electrons_per_atom": 9.5, "centre_eV": -2.88, "lower_mark_eV": -4.7, "upper_mark_eV": -1.1}}, "states_at_the_fermi_level_per_eV_per_atom": 0.33, "mean_states_per_eV_per_atom_in_ranges_from_the_fermi_level": {"−1.5 to 0 eV": 0.92, "−0.3 to 0 eV": 0.37, "0 to 0.3 eV": 0.28, "0 to 1.5 eV": 0.32}, "shares_at_the_fermi_level_percent": {"Pd 4d": 33, "Mn 3d": 18, "the rest": 49}, "states_at_the_fermi_level_per_eV_per_atom_of_its_element": {"Mn 3d": 0.2, "Pd 4d": 0.19}}, "ground_state": {"method": "r²SCAN", "program": "our DFT code", "energy_above_hull_meV_per_atom": 17, "magnetic_order": "antiferromagnetic"}, "notes_on_the_results": {"notes": ["Within 1.5 eV of the Fermi level the density of states, per eV and atom and averaged over about 0.1 eV, is highest (1.52) at −1.45 eV. Within 1.5 eV of the Fermi level it is lowest (0.16) at +0.60 eV.", "The rest of the states lies in shells that aren't named, such as most elements' outer s, or in no orbital, as between the atoms. At the Fermi level it is so large that the named shells are a poor description. Most metals' empty p shells aren't projected on, so their neighbours' counts and shares take in part of that weight.", "The remaining notes are on the crystal's structure and ground state.", "The crystal's relaxation began in space group P2_1/m with 20 atoms in the primitive cell, and didn't keep that symmetry.", "Against the structure on which the magnetic orders were first compared, the lowest one's relaxation strains the crystal by up to 13.4% and shifts atoms by up to 0.13 Å."]}, "run_times": {"this_property": ["Our DFT code, r²SCAN single point with density of states (40 atoms, 120 k-points, 640-point k-mesh for the density of states, spin-polarised): 20 min on 16 vCPUs (Intel Xeon)."]}}